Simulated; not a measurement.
{"subject": "Diffusion of W along the coincidence interface of Cu(111) with β-Si3N4(0001)", "series": ["Solutes and the host's own atoms diffusing along the coincidence interface of Cu(111) with β-Si3N4(0001), in which the moving element changes", "Diffusion of W along interfaces of Cu (fcc), in which the liner or cap changes"], "method": "Plane-wave PAW r²SCAN, at a cutoff of 510 eV, with no spin–orbit coupling, zero-point energy, tunnelling or entropy. The periodic cell has 116 sites and one defect, 7.6 Å from its images. Its size is fixed, as are the atoms at its second interface, 14.0 Å away through the Cu and 11.9 Å on the other side. The perfect crystal's cell has 108 sites, and meshes that are about as dense. A learned potential proposed the defect's forms and the hops between them, some of several atoms at once, from 4.5 Å into the Cu, where heights are negative, to 1.0 Å beyond the interface. The guest wasn't tried on the sites of the Si3N4 or inside that, where it may lie lower. An optimiser of ours then relaxed on r²SCAN's forces the forms that might be lowest, and the forms and saddles of the lowest routes, aiming at 0.03 eV/Å, on 6 k-points and with a Gaussian smearing of 0.25 eV. It passed by those of the host's hops that the potential, corrected by the case's DFT results, put about 0.3 eV or more under their route's top. Hops in which atoms pass from site to site in a ring round the cell were left out. Each relaxed hop was traced from end to end, in steps that move no atom by more than about 1 Å, so a short one may have no points but its ends and its top. No frequencies were calculated. Each energy is a single point on 42 k-points, with a search for lower electronic states, extrapolated from a smearing of 0.15 eV. There the program solves a few k-points and interpolates to the rest, and the search's trials take a coarser mesh. The other methods are such single points on r²SCAN's deciding structures, on 42 k-points, scaled to their own volume of Cu: PBEsol (480 eV, lengths × 0.9964) and RPBE (480 eV, lengths × 1.0269). Lengths, charges and moments are r²SCAN's. A route is a chain of hops that carries W on without end, at least partly along the named direction, and its migration barrier is its highest point over that defect's lowest form. A guest and its vacancy or extra atom travel together, within about half the cell's width, so routes on which they part are left out. Each activation energy counts from the lowest state in its own cell, so where the interface binds the mover it can have a higher one than the crystal and still carry more. An activation energy adds the cost of forming that defect from the lowest state of W in the same cell, with the host's atoms taken from or given to the perfect crystal.", "known_errors": "In random cases without a gap, a second search, twice as hard and on another potential, changed the easiest direction's value by 0.03 eV on average (2% of the mean value), and by over 0.1 eV in 4 of 32, and the other direction's by 0.02 eV on average (1% of the mean value), and by over 0.1 eV in 3 of 32. In tests, mostly of metals' grain boundaries, a new search in a cell of about twice the area changed the easiest direction's value by 0.15 eV on average (8% of the mean value), and by over 0.1 eV in 7 of 12, and the other direction's by 0.13 eV on average (6% of the mean value), and by over 0.1 eV in 3 of 11. One ordered boundary or interface at 0 K isn't a real one, which is more disordered and has many routes.", "lab_check": "This sort missed its lab check, of activation energies along wires' interfaces. Differences between liners or caps were off by 0.39 eV, or 128% of their measured size. Real liners and caps are often amorphous, and ours are crystals.", "clean_interface": {"method": "r²SCAN", "surface_cells_of_wire_and_partner": [9, 1], "angle_between_their_shortest_lattice_vectors_deg": 0.0, "wire_strain_percent": 0, "partner_principal_strains_percent": [-0.3, -0.3], "wire_thickness_A": 14.0, "partner_thickness_A": 11.8, "wire_atoms_in_a_full_layer": 9, "wire_atoms_added_at_the_interface": -3, "wires_outer_layers": [{"atoms": 6, "spacing_from_the_partners_first_layer_A": 1.36}], "pairs_across_the_interface": {"Cu-N": {"shortest_A": 2.0, "within_2.44_A": {"pairs_per_nm2": 12.0, "mean_A": 2.01}}, "Cu-Si": {"shortest_A": 2.43, "within_2.92_A": {"pairs_per_nm2": 12.0, "mean_A": 2.51}}}, "work_of_parting_one_layer_within_the_wire_J_m2": 2.68, "found_by": "learned potentials' searches over translations and the number of the wire's atoms, with the lowest forms relaxed in r²SCAN. The orientation and termination were chosen, and the interface was kept sharp."}, "doubts": ["Some of these results are doubtful; see the notes after them."], "in_the_perfect_crystal": [{"defect": "W on a site", "searched": {"PET-MAD": {"starts": 5, "forms": 1}, "r²SCAN": {"forms": 1}}, "forms": [{"form": "A", "W": {"neighbours_A": {"Cu": [2.57, 2.57, 2.57, 2.57, 2.57, 2.57, 2.57, 2.57, 2.57, 2.57, 2.57, 2.57]}, "next_atom_beyond_those_A": 3.58, "Voronoi_volume_A3": 12.0, "from_the_nearest_Cu_site_A": 0.0, "Bader_charge_e": 0.57, "moment_muB": 0.0}, "over_the_lowest_form_eV": {"r²SCAN": 0.0}}], "lowest_form_over_the_lowest_state_of_W_here_eV": {"r²SCAN": 0.0, "PBEsol": 0.0, "RPBE": 0.0}}, {"defect": "W in place of Cu, with one Cu vacancy", "searched": {"PET-MAD": {"starts": 20, "forms": 5, "paths": 8}, "r²SCAN": {"forms": 5, "paths": 1}}, "forms": [{"form": "A", "W": {"neighbours_A": {"Cu": [2.56, 2.56, 2.57, 2.57, 2.57, 2.57, 2.57, 2.57, 2.57, 2.57, 2.58, 2.58]}, "next_atom_beyond_those_A": 3.56, "Voronoi_volume_A3": 12.0, "from_the_nearest_Cu_site_A": 0.02, "Bader_charge_e": 0.57, "moment_muB": 0.0}, "emptiest_Cu_site_before_it_was_emptied": {"neighbours_A": {"Cu": [2.53, 2.53, 2.53, 2.53, 2.53, 2.53, 2.53, 2.53, 2.53, 2.53, 2.53, 2.53]}, "next_atom_beyond_those_A": 3.58, "Voronoi_volume_A3": 11.4}, "nearest_atom_to_that_site_now_A": 2.47, "W_to_that_A": 4.36, "over_the_lowest_form_eV": {"r²SCAN": 0.0}}, {"form": "B", "W": {"neighbours_A": {"Cu": [2.56, 2.56, 2.56, 2.56, 2.56, 2.56, 2.56, 2.57, 2.57, 2.57, 2.57, 2.57]}, "next_atom_beyond_those_A": 3.57, "Voronoi_volume_A3": 11.9, "from_the_nearest_Cu_site_A": 0.0, "Bader_charge_e": 0.56, "moment_muB": 0.0}, "emptiest_Cu_site_before_it_was_emptied": {"neighbours_A": {"Cu": [2.53, 2.53, 2.53, 2.53, 2.53, 2.53, 2.53, 2.53, 2.53, 2.53, 2.53, 2.53]}, "next_atom_beyond_those_A": 3.58, "Voronoi_volume_A3": 11.4}, "nearest_atom_to_that_site_now_A": 2.49, "W_to_that_A": 3.57, "over_the_lowest_form_eV": {"r²SCAN": 0.04}}, {"form": "C", "W": {"neighbours_A": {"Cu": [2.56, 2.56, 2.56, 2.56, 2.57, 2.57, 2.57, 2.57, 2.57, 2.57, 2.58, 2.6]}, "next_atom_beyond_those_A": 3.57, "Voronoi_volume_A3": 12.0, "from_the_nearest_Cu_site_A": 0.02, "Bader_charge_e": 0.57, "moment_muB": 0.0}, "emptiest_Cu_site_before_it_was_emptied": {"neighbours_A": {"Cu": [2.53, 2.53, 2.53, 2.53, 2.53, 2.53, 2.53, 2.53, 2.53, 2.53, 2.53, 2.53]}, "next_atom_beyond_those_A": 3.58, "Voronoi_volume_A3": 11.4}, "nearest_atom_to_that_site_now_A": 2.44, "W_to_that_A": 5.04, "over_the_lowest_form_eV": {"r²SCAN": 0.07}}, {"form": "D", "W": {"neighbours_A": {"Cu": [2.53, 2.53, 2.53, 2.53, 2.56, 2.56, 2.6, 2.6, 2.6, 2.6, 2.61]}, "next_atom_beyond_those_A": 3.46, "Voronoi_volume_A3": 13.0, "from_the_nearest_Cu_site_A": 0.1, "Bader_charge_e": 0.59, "moment_muB": 0.0}, "emptiest_Cu_site_before_it_was_emptied": {"neighbours_A": {"Cu": [2.53, 2.53, 2.53, 2.53, 2.53, 2.53, 2.53, 2.53, 2.53, 2.53, 2.53, 2.53]}, "next_atom_beyond_those_A": 3.58, "Voronoi_volume_A3": 11.4}, "nearest_atom_to_that_site_now_A": 2.43, "W_to_that_A": 2.43, "over_the_lowest_form_eV": {"r²SCAN": 0.11}}], "lowest_form_over_the_lowest_state_of_W_here_eV": {"r²SCAN": 1.12, "PBEsol": 1.21, "RPBE": 0.97}, "main_hops": [{"hop": 1, "between_forms": ["D", "D"], "atoms_that_move_A": [["W", 2.33]], "W_at_the_top": {"neighbours_A": {"Cu": [2.42, 2.43, 2.43, 2.43, 2.72, 2.72, 2.73, 2.73]}, "next_atom_beyond_those_A": 3.27, "Voronoi_volume_A3": 14.8, "Bader_charge_e": 0.61, "moment_muB": 0.35}, "top_over_its_two_ends_eV": {"r²SCAN": [1.05, 1.05]}, "top_over_the_lowest_form_eV": {"r²SCAN": 1.15}}], "lowest_route_in_any_direction": {"hops_in_a_repeat": 5, "repeat_A": 2.53, "highest_hop": 1, "migration_barrier_eV": {"r²SCAN": 1.15, "PBEsol": 1.14, "RPBE": 1.14}}}, {"defect": "W as an interstitial, or on a site beside an interstitial Cu atom", "not_calculated": "The learned potential put this defect's forms, and any routes that it found, over 1 eV above another's."}], "at_the_interface": [{"defect": "W on a site", "searched": {"PET-MAD": {"starts": 21, "forms": 6}, "r²SCAN": {"forms": 1}}, "forms": [{"form": "A", "W": {"height_A": -0.74, "neighbours_A": {"N": [1.96]}, "next_atom_beyond_those_A": 2.49, "Voronoi_volume_A3": 12.6, "from_the_nearest_Cu_site_A": 0.2, "Bader_charge_e": 0.83, "moment_muB": 0.0}, "over_the_lowest_form_eV": {"r²SCAN": 0.0}}], "lowest_form_over_the_lowest_state_of_W_here_eV": {"r²SCAN": 0.0, "PBEsol": 0.0, "RPBE": 0.0}}, {"defect": "W in place of Cu, with one Cu vacancy", "searched": {"PET-MAD": {"starts": 102, "forms": 75, "paths": 260}, "r²SCAN": {"forms": 13, "paths": 10, "further_tops_looked_at": 13}}, "forms": [{"form": "A", "W": {"height_A": -0.73, "neighbours_A": {"N": [1.89]}, "next_atom_beyond_those_A": 2.47, "Voronoi_volume_A3": 13.1, "from_the_nearest_Cu_site_A": 0.29, "Bader_charge_e": 0.91, "moment_muB": 0.31}, "emptiest_Cu_site_before_it_was_emptied": {"height_A": -0.68, "neighbours_A": {"N": [2.01]}, "next_atom_beyond_those_A": 2.46, "Voronoi_volume_A3": 12.8}, "nearest_atom_to_that_site_now_A": 2.09, "W_to_that_A": 2.35, "over_the_lowest_form_eV": {"r²SCAN": 0.0}}, {"form": "B", "W": {"height_A": -0.78, "neighbours_A": {"N": [1.95]}, "next_atom_beyond_those_A": 2.45, "Voronoi_volume_A3": 13.9, "from_the_nearest_Cu_site_A": 0.19, "Bader_charge_e": 0.84, "moment_muB": 0.0}, "emptiest_Cu_site_before_it_was_emptied": {"height_A": -0.68, "neighbours_A": {"N": [2.01]}, "next_atom_beyond_those_A": 2.46, "Voronoi_volume_A3": 12.8}, "nearest_atom_to_that_site_now_A": 2.07, "W_to_that_A": 2.46, "over_the_lowest_form_eV": {"r²SCAN": 0.35}}, {"form": "C", "W": {"height_A": -0.37, "neighbours_A": {"N": [2.15, 2.18]}, "next_atom_beyond_those_A": 2.51, "Voronoi_volume_A3": 13.1, "from_the_nearest_Cu_site_A": 0.66, "Bader_charge_e": 1.04, "moment_muB": 1.24}, "emptiest_Cu_site_before_it_was_emptied": {"height_A": -0.68, "neighbours_A": {"N": [2.0]}, "next_atom_beyond_those_A": 2.41, "Voronoi_volume_A3": 12.2}, "nearest_atom_to_that_site_now_A": 1.83, "W_to_that_A": 2.04, "over_the_lowest_form_eV": {"r²SCAN": 0.55}}, {"form": "D", "W": {"height_A": -0.8, "neighbours_A": {"N": [1.91]}, "next_atom_beyond_those_A": 2.47, "Voronoi_volume_A3": 13.3, "from_the_nearest_Cu_site_A": 0.46, "Bader_charge_e": 1.0, "moment_muB": 0.36}, "emptiest_Cu_site_before_it_was_emptied": {"height_A": -0.68, "neighbours_A": {"N": [2.0]}, "next_atom_beyond_those_A": 2.41, "Voronoi_volume_A3": 12.2}, "nearest_atom_to_that_site_now_A": 1.29, "W_to_that_A": 2.17, "host_atoms_well_off_their_sites": 1, "over_the_lowest_form_eV": {"r²SCAN": 0.91}}, {"form": "E", "W": {"height_A": -0.83, "neighbours_A": {"N": [2.03], "Cu": [2.42, 2.53, 2.57, 2.59, 2.6, 2.71, 2.71], "Si": [2.63]}, "next_atom_beyond_those_A": 3.11, "Voronoi_volume_A3": 13.3, "from_the_nearest_Cu_site_A": 0.16, "Bader_charge_e": 0.85, "moment_muB": 0.4}, "emptiest_Cu_site_before_it_was_emptied": {"height_A": -2.75, "neighbours_A": {"Cu": [2.49, 2.49, 2.51, 2.51, 2.51, 2.51, 2.51, 2.51, 2.52, 2.56]}, "next_atom_beyond_those_A": 3.47, "Voronoi_volume_A3": 13.0}, "nearest_atom_to_that_site_now_A": 2.44, "W_to_that_A": 4.16, "over_the_lowest_form_eV": {"r²SCAN": 0.93}}], "main_hops": [{"hop": 1, "between_forms": ["C", "B"], "atoms_that_move_A": [["W", 2.03]], "W_at_the_top": {"height_A": -0.78, "neighbours_A": {"N": [2.02], "Cu": [2.42, 2.54, 2.6, 2.65], "Si": [2.48]}, "next_atom_beyond_those_A": 3.04, "Voronoi_volume_A3": 14.7, "Bader_charge_e": 0.8, "moment_muB": 1.06}, "top_over_its_two_ends_eV": {"r²SCAN": [0.85, 1.05]}, "top_over_the_lowest_form_eV": {"r²SCAN": 1.4}}, {"hop": 2, "between_forms": ["one that isn't listed", "one that isn't listed"], "atoms_that_move_A": [["W", 1.81]], "W_at_the_top": {"height_A": -0.44, "neighbours_A": {"N": [2.08, 2.41], "Cu": [2.53, 2.55, 2.56, 2.72, 2.75]}, "next_atom_beyond_those_A": 2.86, "Voronoi_volume_A3": 14.4, "Bader_charge_e": 1.11, "moment_muB": 1.44}, "top_over_the_lowest_form_eV": {"r²SCAN": 1.4}}, {"hop": 3, "between_forms": ["one that isn't listed", "one that isn't listed"], "atoms_that_move_A": [["Cu", 2.46]], "Cu_at_the_top": {"height_A": -1.55, "neighbours_A": {"Cu": [2.33, 2.42, 2.45, 2.64, 2.73, 2.9], "N": [2.46], "Si": [2.78], "W": [2.8]}, "next_atom_beyond_those_A": 3.08, "Voronoi_volume_A3": 14.9, "Bader_charge_e": 0.17, "moment_muB": 0.01}, "top_over_the_lowest_form_eV": {"r²SCAN": 1.46}}, {"hop": 4, "between_forms": ["D", "E"], "atoms_that_move_A": [["Cu", 2.44], ["Cu", 1.19]], "Cu_at_the_top": {"height_A": -2.67, "neighbours_A": {"Cu": [2.36, 2.38, 2.38, 2.44]}, "next_atom_beyond_those_A": 2.77, "Voronoi_volume_A3": 15.7, "Bader_charge_e": 0.1, "moment_muB": 0.0}, "top_over_its_two_ends_eV": {"r²SCAN": [0.57, 0.55]}, "top_over_the_lowest_form_eV": {"r²SCAN": 1.48}}], "lowest_route_along_[-101]": {"hops_in_a_repeat": 21, "repeat_A": {"[-101]": 3.79, "[1-21]": 6.57}, "highest_hop": 4, "migration_barrier_eV": {"r²SCAN": 1.48, "PBEsol": 1.43, "RPBE": 1.35}}, "lowest_route_along_[1-21]": {"hops_in_a_repeat": 21, "repeat_A": {"[-101]": 3.79, "[1-21]": 6.57}, "highest_hop": 4, "migration_barrier_eV": {"r²SCAN": 1.48, "PBEsol": 1.43, "RPBE": 1.35}}}, {"defect": "W as an interstitial, or on a site beside an interstitial Cu atom", "searched": {"PET-MAD": {"starts": 179, "forms": 47, "paths": 1522}, "r²SCAN": {"forms": 13, "paths": 12, "further_tops_looked_at": 39}}, "forms": [{"form": "A", "W": {"height_A": -0.76, "neighbours_A": {"N": [1.99]}, "next_atom_beyond_those_A": 2.49, "Voronoi_volume_A3": 12.5, "from_the_nearest_Cu_site_A": 0.28, "Bader_charge_e": 0.85, "moment_muB": 0.25}, "Cu_atom_farthest_off_a_site": {"height_A": -1.23, "neighbours_A": {"N": [2.06], "Si": [2.25], "Cu": [2.26, 2.31, 2.51, 2.54, 2.58]}, "next_atom_beyond_those_A": 2.78, "Voronoi_volume_A3": 12.0, "from_the_nearest_Cu_site_A": 1.87}, "W_to_that_A": 3.06, "host_atoms_well_off_their_sites": 1, "over_the_lowest_form_eV": {"r²SCAN": 0.0}}, {"form": "B", "W": {"height_A": -0.74, "neighbours_A": {"N": [1.97]}, "next_atom_beyond_those_A": 2.52, "Voronoi_volume_A3": 12.6, "from_the_nearest_Cu_site_A": 0.16, "Bader_charge_e": 0.81, "moment_muB": 0.0}, "Cu_atom_farthest_off_a_site": {"height_A": -1.23, "neighbours_A": {"N": [2.02], "Cu": [2.25, 2.3, 2.55, 2.6, 2.64, 2.65], "Si": [2.29]}, "next_atom_beyond_those_A": 2.96, "Voronoi_volume_A3": 12.4, "from_the_nearest_Cu_site_A": 1.85}, "W_to_that_A": 3.08, "host_atoms_well_off_their_sites": 1, "over_the_lowest_form_eV": {"r²SCAN": 0.03}}, {"form": "C", "W": {"height_A": -0.74, "neighbours_A": {"N": [1.97]}, "next_atom_beyond_those_A": 2.5, "Voronoi_volume_A3": 12.7, "from_the_nearest_Cu_site_A": 0.21, "Bader_charge_e": 0.83, "moment_muB": 0.0}, "Cu_atom_farthest_off_a_site": {"height_A": -1.2, "neighbours_A": {"N": [1.94], "Cu": [2.31, 2.32, 2.34]}, "next_atom_beyond_those_A": 2.63, "Voronoi_volume_A3": 12.8, "from_the_nearest_Cu_site_A": 2.09}, "W_to_that_A": 3.86, "host_atoms_well_off_their_sites": 1, "over_the_lowest_form_eV": {"r²SCAN": 0.05}}, {"form": "D", "W": {"height_A": -0.86, "neighbours_A": {"N": [1.98]}, "next_atom_beyond_those_A": 2.48, "Voronoi_volume_A3": 13.8, "from_the_nearest_Cu_site_A": 0.56, "Bader_charge_e": 0.91, "moment_muB": 0.0}, "Cu_atom_farthest_off_a_site": {"height_A": -1.21, "neighbours_A": {"N": [2.13], "Si": [2.24], "Cu": [2.32, 2.34, 2.44, 2.48, 2.48, 2.6], "W": [2.73]}, "next_atom_beyond_those_A": 3.01, "Voronoi_volume_A3": 11.7, "from_the_nearest_Cu_site_A": 1.92}, "W_to_that_A": 2.73, "host_atoms_well_off_their_sites": 2, "over_the_lowest_form_eV": {"r²SCAN": 1.86}}], "main_hops": [{"hop": 1, "between_forms": ["D", "B"], "atoms_that_move_A": [["Cu", 2.77], ["Cu", 1.04]], "Cu_at_the_top": {"height_A": -1.27, "neighbours_A": {"Si": [2.19], "Cu": [2.3, 2.33, 2.4, 2.42, 2.53, 2.73], "N": [2.38], "W": [2.62]}, "next_atom_beyond_those_A": 2.95, "Voronoi_volume_A3": 11.9, "Bader_charge_e": -0.18, "moment_muB": 0.0}, "top_over_its_two_ends_eV": {"r²SCAN": [0.01, 1.85]}, "top_over_the_lowest_form_eV": {"r²SCAN": 1.88}}, {"hop": 2, "between_forms": ["D", "B"], "atoms_that_move_A": [["W", 2.29], ["Cu", 2.06]], "W_at_the_top": {"height_A": -0.84, "neighbours_A": {"N": [2.0]}, "next_atom_beyond_those_A": 2.44, "Voronoi_volume_A3": 14.1, "Bader_charge_e": 0.9, "moment_muB": 0.0}, "top_over_its_two_ends_eV": {"r²SCAN": [0.06, 1.89]}, "top_over_the_lowest_form_eV": {"r²SCAN": 1.92}}], "lowest_route_along_[-101]": {"hops_in_a_repeat": 10, "repeat_A": {"[-101]": 3.79, "[1-21]": 6.57}, "highest_hop": 2, "migration_barrier_eV": {"r²SCAN": 1.92, "PBEsol": 2.07, "RPBE": 1.54}}, "lowest_route_along_[1-21]": {"hops_in_a_repeat": 10, "repeat_A": {"[-101]": 3.79, "[1-21]": 6.57}, "highest_hop": 2, "migration_barrier_eV": {"r²SCAN": 1.92, "PBEsol": 2.07, "RPBE": 1.54}}}], "result": {"in the perfect crystal": {"carried_in_r²SCAN_by": "W in place of Cu, with one Cu vacancy", "activation_energy_eV": {"r²SCAN": 2.27, "PBEsol": 2.36, "RPBE": 2.11}}, "along [-101]": {"carried_in_r²SCAN_by": "W in place of Cu, with one Cu vacancy", "activation_energy_eV": {"r²SCAN": 2.03, "PBEsol": 2.06, "RPBE": 1.77}}, "along [1-21]": {"carried_in_r²SCAN_by": "W in place of Cu, with one Cu vacancy", "activation_energy_eV": {"r²SCAN": 2.03, "PBEsol": 2.06, "RPBE": 1.77}}, "segregation_energy_eV_negative_if_bound": {"r²SCAN": -0.59, "PBEsol": -0.49, "RPBE": -0.65}, "easiest_top_over_the_lowest_state_in_the_perfect_crystal_eV": {"r²SCAN": 1.43, "PBEsol": 1.57, "RPBE": 1.12}, "easiest_direction_less_the_perfect_crystal_eV": {"r²SCAN": -0.24, "PBEsol": -0.29, "RPBE": -0.34}, "agreement": "The methods agree on the sign. In r²SCAN, PBEsol and RPBE the activation energy is lower along the interface. They span 0.10 eV, or 29% of the largest.", "with_the_segregation_energy_counted": {"about": "That difference plus the segregation energy is the change in the activation energy of the flux of W, while it's dilute and in equilibrium with the perfect crystal. A strongly bound one soon fills its sites, and then gains less.", "easiest_direction_less_the_perfect_crystal_eV": {"r²SCAN": -0.84, "PBEsol": -0.78, "RPBE": -0.99}, "agreement": "The methods agree on the sign. In r²SCAN, PBEsol and RPBE that flux has a lower activation energy along the interface. They span 0.21 eV, or 21% of the largest."}, "log10_rates": {"about": "The common logarithm of (kT/h) exp(−E/kT), per second, with that activation energy as E. The prefactor is assumed, and entropies and correlation are left out, so it may be off by a few powers of ten.", "at_100_C": {"easiest direction": {"r²SCAN": -14.5, "PBEsol": -14.9, "RPBE": -11.0, "spread": 3.9}, "perfect crystal": {"r²SCAN": -17.8, "PBEsol": -19.0, "RPBE": -15.6, "spread": 3.4}}, "at_400_C": {"easiest direction": {"r²SCAN": -2.1, "PBEsol": -2.3, "RPBE": -0.1, "spread": 2.2}, "perfect crystal": {"r²SCAN": -3.8, "PBEsol": -4.5, "RPBE": -2.7, "spread": 1.8}}}}, "structures": {"of": "W in place of Cu, with one Cu vacancy, at the interface, relaxed in r²SCAN", "cell_A": [[7.5849, 0.0, 0.0], [-3.7924, 6.5687, 0.0], [0.0, 0.0, 25.8632]], "interface_at_z_A": 12.93, "symbols": "Si Si Si N N N N Si Si Si N N N N Cu Cu Cu Cu Cu Cu Cu Cu Cu Si Si Si N N N N Si Si Si N N N N Si Si Si N N N N Si Si Si N N N N Si Si Si N N N N Si Si Si N N N N Cu Cu Cu Cu Cu Cu Cu Cu Cu Cu Cu Cu Cu Cu Cu Cu Cu Cu Cu Cu Cu Cu Cu Cu Cu Cu Cu Cu Cu Cu Cu Cu Cu Cu Cu Cu Cu Cu Cu Cu Cu Cu Cu Cu Cu Cu Cu Cu Cu W", "lowest_form_A": [[0.22, 2.67, 22.4], [1.38, 5.42, 22.4], [-1.58, 5.06, 22.4], [0.01, 4.39, 22.44], [6.22, 1.98, 22.35], [2.78, 4.4, 22.35], [2.4, 0.21, 22.35], [3.6, 3.95, 23.8], [2.38, 1.15, 23.8], [5.42, 1.49, 23.8], [3.8, 2.2, 23.8], [-2.41, 4.61, 23.84], [1.02, 2.18, 23.84], [1.41, 6.37, 23.84], [2.53, 3.04, 25.83], [1.3, 5.21, 25.47], [3.7, 0.68, 25.83], [5.16, 2.87, 25.83], [3.75, 5.14, 25.85], [6.37, 0.77, 25.85], [0.07, 2.86, 25.47], [-1.35, 5.09, 25.47], [1.28, 0.68, 25.85], [0.3, 2.71, 13.62], [1.4, 5.53, 13.57], [-1.64, 5.1, 13.56], [-0.01, 4.42, 13.45], [6.26, 2.0, 13.73], [2.72, 4.38, 13.64], [2.46, 0.24, 13.64], [3.6, 3.94, 15.06], [2.42, 1.18, 15.08], [5.36, 1.51, 15.14], [3.8, 2.22, 15.03], [-2.4, 4.63, 15.08], [1.03, 2.22, 15.12], [1.39, 6.37, 15.13], [0.2, 2.68, 16.57], [1.4, 5.41, 16.56], [-1.58, 5.08, 16.54], [0.0, 4.39, 16.53], [6.21, 1.97, 16.58], [2.8, 4.41, 16.55], [2.39, 0.24, 16.54], [3.61, 3.92, 18.0], [2.41, 1.17, 18.0], [5.38, 1.51, 18.02], [3.8, 2.2, 18.0], [-2.4, 4.63, 18.0], [1.01, 2.19, 18.02], [1.41, 6.36, 18.02], [0.21, 2.68, 19.48], [1.39, 5.42, 19.47], [-1.58, 5.07, 19.46], [0.01, 4.39, 19.47], [6.21, 1.96, 19.47], [2.8, 4.4, 19.46], [2.39, 0.22, 19.46], [3.6, 3.91, 20.91], [2.41, 1.17, 20.91], [5.38, 1.51, 20.92], [3.8, 2.2, 20.93], [-2.4, 4.62, 20.92], [1.01, 2.19, 20.93], [1.41, 6.36, 20.93], [3.79, 2.2, 1.98], [2.49, 4.42, 1.96], [1.26, 6.57, 1.95], [-1.22, 2.22, 1.96], [-2.51, 4.39, 1.94], [-0.0, 0.01, 2.0], [1.26, 2.22, 1.94], [0.0, 4.39, 1.67], [-1.27, 6.53, 1.96], [5.06, 1.48, 4.01], [3.78, 3.68, 4.0], [2.51, 5.86, 4.03], [-0.0, 1.49, 4.02], [-1.25, 3.68, 3.98], [-2.53, 5.85, 4.03], [2.52, 1.47, 4.0], [1.23, 3.68, 3.97], [-0.01, 5.84, 3.98], [-0.02, 2.95, 6.07], [-1.28, 5.13, 6.08], [1.25, 0.76, 6.07], [2.51, 2.95, 6.02], [1.24, 5.13, 6.07], [3.78, 0.75, 6.06], [5.05, 2.96, 6.06], [3.78, 5.14, 6.08], [6.31, 0.76, 6.08], [1.25, 2.23, 8.09], [-0.04, 4.4, 8.16], [2.5, 0.04, 8.14], [3.76, 2.23, 8.08], [2.51, 4.4, 8.09], [5.04, 0.03, 8.12], [6.28, 2.23, 8.13], [-2.55, 4.42, 8.16], [-0.01, 0.02, 8.13], [2.5, 1.54, 10.17], [1.23, 3.69, 10.15], [-0.01, 5.87, 10.18], [4.98, 1.53, 10.17], [3.77, 3.69, 10.19], [2.51, 5.82, 10.19], [-0.02, 1.54, 10.13], [-1.32, 3.69, 10.29], [-2.52, 5.88, 10.25], [2.45, 3.04, 12.21], [3.94, 5.16, 12.24], [1.19, 0.93, 12.24], [3.72, 0.73, 12.2], [6.24, 0.89, 12.2]], "top_of_the_easiest_route_A": [[0.22, 2.67, 22.4], [1.38, 5.42, 22.4], [-1.58, 5.06, 22.4], [0.01, 4.39, 22.44], [6.22, 1.98, 22.35], [2.78, 4.4, 22.35], [2.4, 0.21, 22.35], [3.6, 3.95, 23.8], [2.38, 1.15, 23.8], [5.42, 1.49, 23.8], [3.8, 2.2, 23.8], [-2.41, 4.61, 23.84], [1.02, 2.18, 23.84], [1.41, 6.37, 23.84], [2.53, 3.04, 25.83], [1.3, 5.21, 25.47], [3.7, 0.68, 25.83], [5.16, 2.87, 25.83], [3.75, 5.14, 25.85], [6.37, 0.77, 25.85], [0.07, 2.86, 25.47], [-1.35, 5.09, 25.47], [1.28, 0.68, 25.85], [0.32, 2.7, 13.64], [1.29, 5.59, 13.6], [-1.63, 5.07, 13.59], [-0.01, 4.42, 13.52], [6.31, 2.02, 13.64], [2.63, 4.4, 13.69], [2.48, 0.2, 13.69], [3.58, 3.94, 15.1], [2.44, 1.18, 15.1], [5.43, 1.56, 15.06], [3.82, 2.24, 14.98], [-2.44, 4.66, 15.09], [1.05, 2.21, 15.16], [1.4, 6.41, 15.13], [0.21, 2.7, 16.57], [1.38, 5.44, 16.56], [-1.59, 5.1, 16.54], [-0.0, 4.41, 16.52], [6.21, 2.0, 16.56], [2.78, 4.42, 16.56], [2.41, 0.25, 16.56], [3.6, 3.93, 18.01], [2.41, 1.19, 18.01], [5.38, 1.53, 18.0], [3.8, 2.22, 17.99], [-2.41, 4.64, 18.0], [1.01, 2.2, 18.02], [1.41, 6.38, 18.02], [0.2, 2.68, 19.48], [1.39, 5.43, 19.47], [-1.58, 5.08, 19.47], [0.0, 4.4, 19.47], [6.21, 1.98, 19.46], [2.79, 4.42, 19.46], [2.39, 0.24, 19.46], [3.6, 3.92, 20.91], [2.41, 1.18, 20.91], [5.38, 1.51, 20.91], [3.8, 2.2, 20.93], [-2.4, 4.62, 20.92], [1.01, 2.19, 20.93], [1.41, 6.36, 20.93], [3.81, 2.17, 1.98], [2.52, 4.39, 1.97], [1.28, 6.54, 1.94], [-1.2, 2.19, 1.96], [-2.5, 4.36, 1.94], [0.01, -0.01, 2.0], [1.28, 2.18, 1.95], [0.02, 4.36, 1.67], [-1.25, 6.5, 1.96], [5.1, 1.42, 4.0], [3.82, 3.61, 4.0], [2.55, 5.79, 4.04], [0.03, 1.43, 4.03], [-1.21, 3.62, 3.97], [-2.5, 5.79, 4.02], [2.55, 1.4, 4.0], [1.28, 3.62, 3.98], [0.04, 5.77, 3.96], [0.03, 2.88, 6.08], [-1.21, 5.06, 6.03], [1.28, 0.67, 6.07], [2.56, 2.85, 6.04], [1.3, 5.04, 6.09], [3.85, 0.67, 6.03], [5.11, 2.87, 6.04], [3.84, 5.04, 6.08], [6.36, 0.65, 6.08], [1.27, 2.1, 8.11], [0.01, 4.35, 8.18], [2.58, -0.01, 8.04], [3.87, 2.12, 8.06], [2.56, 4.28, 8.13], [5.09, -0.12, 8.18], [6.37, 2.04, 8.12], [-2.41, 4.34, 8.1], [0.04, -0.15, 8.18], [2.61, 1.48, 10.11], [1.22, 3.53, 10.14], [-1.29, 5.68, 10.26], [5.06, 1.26, 10.19], [3.98, 3.61, 10.04], [2.44, 5.61, 10.36], [0.09, 1.16, 10.22], [-1.17, 3.32, 10.14], [6.31, 0.56, 12.24], [5.14, 2.9, 12.26], [4.43, 5.27, 11.79], [1.35, 1.04, 12.24], [3.82, 0.71, 12.23], [2.66, 3.27, 12.13]]}, "notes_on_the_results": {"doubts": ["For W as an interstitial, or on a site beside an interstitial Cu atom, at the interface: in this narrow cell it can travel through its periodic image, by a closed row of displaced atoms or by leaving a part of itself behind, which is no lone defect's route. Such forms, and the hops whose proposed paths do so, were set aside. "]}, "run_times": ["search for forms and paths on the learned potential PET-MAD, 41 runs (107 to 117 atoms): 2 to 2,587 s each on 8 vCPUs (AMD EPYC, Intel Xeon).", "search for forms and paths on the learned potential PET-MAD, 3 runs (115 to 117 atoms): 881 to 4,120 s each on 16 vCPUs (AMD EPYC, Intel Xeon).", "force constants on the learned potential PET-MAD, from which DFT's optimiser starts, 27 runs (115 to 117 atoms): 35 to 179 s each on 8 vCPUs (AMD EPYC, Intel Xeon).", "r²SCAN relaxations of forms, paths and saddles in the DFT code, 45 runs (115 to 117 atoms): 10 to 438 s each on one H100.", "r²SCAN single point, with a search for lower electronic states, in the DFT code, 23 runs (107 to 117 atoms): 24 to 49 s each on one H100.", "PBEsol stresses of the perfect crystal, for its lattice, in the DFT code (1 atoms): 4 s on 16 vCPUs (AMD EPYC).", "PBEsol single point, with a search for lower electronic states, in the DFT code, 13 runs (107 to 117 atoms): 20 to 31 s each on one H100.", "RPBE stresses of the perfect crystal, for its lattice, in the DFT code (1 atoms): 5 s on 16 vCPUs (AMD EPYC).", "RPBE single point, with a search for lower electronic states, in the DFT code, 13 runs (107 to 117 atoms): 23 to 48 s each on one H100.", "r²SCAN single point, with a search for lower electronic states, in the DFT code (116 atoms): 39 s on one H200.", "PBEsol single point, with a search for lower electronic states, in the DFT code (116 atoms): 24 s on one H200.", "RPBE single point, with a search for lower electronic states, in the DFT code (116 atoms): 19 s on one H200.", "r²SCAN relaxations of forms, paths and saddles in the DFT code, 6 runs (107 to 108 atoms): 361 to 1,292 s each on 16 vCPUs (AMD EPYC 9755, Intel Xeon Platinum 8488C)."]}